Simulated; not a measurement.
{"fragment": "SiBr2I", "formula": "SiBr2I", "face": "C49-TiSi₂(021)", "about": "Part of a network of reactions for the thermal atomic layer deposition of TiSi2 on itself. The slab was cut from the crystal at rev-vdW-DF2's lattice (a = 3.537, b = 13.585, c = 3.572 Å), and is 8.6 Å thick, with its lowest 56% of atoms held and Si outermost. In rev-vdW-DF2 it had the lowest surface energy, by only 0.1%, of 34 endings of 9 low-index faces that aren't polar, each in its smallest cell, at chemical potentials midway between those of the film's equilibria with its two neighbouring solids. In rev-vdW-DF2's tests of this slab with Cl, CO and an adatom, a finer k-mesh than the energies' moved an energy of adsorption by up to 0.010 eV (0.7%), a wider cell (where the site was the same) by 0.01 eV (0.8%), and more held layers by 0.04 eV (3.3%), where the percentages are of those energies' mean size. By rev-vdW-DF2's static energies this ending would take up more Si even at the film's Si-poor limit, so a lone fragment here binds to a face that would probably be partly covered. The solid TiSi2 of a cycle's reactions is the usual form, against which this one's static energy is -0.015 eV an atom in rev-vdW-DF2. The film is taken to be this form of the crystal, though it may grow in another, or be amorphous.", "method": "Plane-wave PAW DFT. rev-vdW-DF2 made the structures and vibrations, from starts that learned potentials proposed, and r²SCAN+rVV10, optB88-vdW and RPBE are single points on those structures. optB88-vdW is close kin to rev-vdW-DF2, so their agreement shows little, and RPBE has no dispersion, so it binds large fragments too weakly. A star marks what is adsorbed. Each fragment is alone in its cell on a clean face, where a film that grows is crowded and rough. Energies are electronic, with no zero-point energy unless they say so. The slab is Ti30Si60, with its lowest 50 atoms held, in a cell of 1.36 nm² by 25 Å, with a dipole correction. Its k-mesh is 2×2 shifted for structures and 3×3 for energies, which are extrapolated from a Gaussian smearing of 0.2 eV. Each energy had a search for lower electronic states. rev-vdW-DF2's also tested for a magnet, and the other methods have spin only where it found one. Free molecules and solids were relaxed in rev-vdW-DF2 too, in cells and meshes of their own, and each method has one cutoff for them and the slab. Atoms count as bonded within 1.22 times the sum of their covalent radii plus 0.1 Å, and hollows of different stacking aren't told apart. Wavenumbers are with the slab held still, so by the reduced mass the stretch of a bond to one of its atoms is too low, by up to about half where that atom is much the lighter.", "search": "The learned potential PET-MAD relaxed 112 starts, which were made by docking it at random sites. It then tried 64 changes to the lowest. Another learned potential relaxed 144 more starts. DFT relaxed 6 of the proposed structures.", "known_errors": ["Against 9 binding energies of H, O and small molecules on Ru, Rh and Ir, derived from measurements, the mean absolute error was 0.33 eV (29% of the mean size) in rev-vdW-DF2, 0.49 (43%) in r²SCAN+rVV10, 0.33 (29%) in optB88-vdW and 0.29 (25%) in RPBE. In rev-vdW-DF2, all of them were too strong. RPBE's error is mostly that of NH₃ and two alkanes, which it binds too weakly or not at all. In rev-vdW-DF2, 7 differences between them of over 0.2 eV (0.61 on average) were 25% off, and 100% had the right sign. So rev-vdW-DF2 missed our pass mark (0.2 eV and 25%, with differences under 50% off and 85% right in sign). Trends between faces are barely tested. No measured case had a halogen, a precursor or a large ligand, or was on Mo or a compound.", "A random 75 early fragments were searched again, about three times as hard and from another seed. In rev-vdW-DF2 that found a state over 0.1 eV lower (3% of a mean formation energy) in 6 of them, by at most 0.8 eV. The larger ones among them had had about 50 to 65 starts on PET-MAD, where later ones have 112."], "first_starts_that_became_something_else_on_PET-MAD": {"SiBr* + Br* + I*": 25, "SiBr2* + I*": 16, "SiBrI* + Br*": 10, "SiI* + 2 Br*": 3}, "formation_energy_eV": {"reaction": "2 HBr(g) + SiH4(g) + HI(g) → SiBr2I* + 3.5 H2(g)", "rev-vdW-DF2": -3.51, "r²SCAN+rVV10": -3.47, "optB88-vdW": -3.49, "RPBE": -1.75, "range": "1.76 eV, 58% of their mean size (0.04 eV without RPBE)", "signs": "agree"}, "in_rev-vdW-DF2": {"bonded": "Si to 1 Si and 1 Ti; Br to 1 Si and 2 Ti; I to 1 Si and 1 Ti", "bonds_to_the_slab_Å": {"Si2–Si(s)": [2.34], "Si2–Ti(s)": [2.57], "Br3–Ti(s)": [2.61, 2.77], "Br3–Si(s)": [2.75], "I4–Si(s)": [2.65], "I4–Ti(s)": [2.98]}, "own_bonds_Å": {"Br1–Si2": 2.27, "Si2–I4": 2.8}, "bader_charge_e": -0.87, "bader_charges_e": {"Br1": -0.62, "Si2": 0.62, "Br3": -0.54, "I4": -0.34}, "work_function_eV": {"clean": 4.95, "with_it": 4.71}, "d_band_centre_of_the_bonded_atoms_when_clean_eV": 1.01, "largest_move_of_a_slab_atom_Å": 1.18, "wavenumbers_cm-1": "31 48 59 75 93 96 107 108 146 210 243 413", "poses_and_their_eV_above_it_on_the_structures_mesh": [["Si to 1 Si and 1 Ti; Br to 1 Si and 2 Ti; I to 1 Si and 1 Ti", 0.0], ["Si to 1 Si", 0.32], ["Si to 1 Si; I to 1 Si and 1 Ti", 0.33], ["Si to 1 Si; I to 1 Si and 2 Ti", 0.35]], "structure_Å": "Br1 0.00 0.00 3.40; Si2 0.54 -0.16 1.20; Br3 -0.54 2.61 1.05; I4 2.56 -2.06 1.62; Ti(s) 0.80 1.23 -0.94; Si(s) -1.09 -1.01 -0.25; Ti(s) -1.88 3.47 -1.02; Si(s) 1.31 4.50 0.32; Ti(s) 3.49 -1.09 -1.04; Si(s) 1.70 -3.16 -0.63"}, "doubts": ["Some of these results are doubtful; see the notes after them."], "notes_on_the_results": {"doubts": ["It moves an atom of the slab by 1.18 Å, so it doesn't simply lie on the face as that was cut.", "It is 0.32 eV higher in rev-vdW-DF2 in the lowest pose found with no bond past the usual limit.", "In DFT 1 of its 6 starts didn't stay whole, and the lowest of those became SiBr* + Br* + I*, so this minimum may be a high and short-lived one, whose energy is no guide to how strongly the face binds it."]}, "run_times": ["a search for a fragment's poses with the learned potential PET-MAD (94 atoms): 693 s on 16 vCPUs (Intel Xeon).", "relaxations with a learned potential, and not DFT (94 atoms): 14 s on one shared H100.", "rev-vdW-DF2 relaxation of a slab, 7 runs (90 to 94 atoms): 52 to 253 s each on 16 vCPUs (AMD EPYC, Intel Xeon).", "rev-vdW-DF2 single point on a slab, with a search for lower electronic states, 3 runs (90 to 94 atoms): 31 to 519 s each on 16 vCPUs (AMD EPYC, Intel Xeon).", "r²SCAN+rVV10 single point on a slab, with a search for lower electronic states, 2 runs (90 to 94 atoms): 119 to 197 s each on 16 vCPUs (AMD EPYC).", "optB88-vdW single point on a slab, with a search for lower electronic states, 2 runs (90 to 94 atoms): 33 to 223 s each on 16 vCPUs (AMD EPYC, Intel Xeon).", "RPBE single point on a slab, with a search for lower electronic states, 2 runs (90 to 94 atoms): 44 to 119 s each on 16 vCPUs (AMD EPYC, Intel Xeon).", "rev-vdW-DF2 force constants of an adsorbate by finite differences in the DFT code (94 atoms): 378 s on 16 vCPUs (AMD EPYC)."]}